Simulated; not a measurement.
{"formula": "La6Zn5Si", "space_group": "Cmmm", "property": "Bader charges", "method": {"name": "r²SCAN, with Bader's analysis of the density", "program": "our DFT code", "known_error": "In our tests on over 100 crystals, our DFT code's and VASP's mean charges of an element differed by 0.01 e in the median, and by about 0.3 e at most, in perchlorates, where our DFT code's match a calculation with all the electrons."}, "notes": ["Sites are numbered by element in the order of the structure's list, and are given only where an element's atoms differ by 0.05 e or more.", "A Bader charge is not an oxidation state: in a salt it's usually smaller, and in an alloy it also counts how the atoms share the space.", "Our own script averages the atoms' charges, and gives any maximum of the density on a bond between two like atoms of a non-metal or metalloid to those atoms.", "Electrons between the atoms, as in an electride, count as an atom's unless the density has a maximum there."], "values": {"mean_charges_e": {"La": 1.17, "Zn": -1.05, "Si": -1.77}, "charges_of_unlike_sites_e": {"Zn1": -1.04, "Zn2": -1.09, "Zn3": -1.03}, "mean_basin_volumes_Å3": {"La": 25.2, "Zn": 26.8, "Si": 31.0}}, "structure": {"cell": {"a": 5.283, "b": 15.947, "c": 7.498}, "sites": [["La", "4k", 0, 0, 0.2631], ["La", "8n", 0, 0.3379, 0.2522], ["Zn", "2b", 0.5, 0, 0], ["Zn", "4i", 0, 0.1683, 0], ["Zn", "4j", 0, 0.1786, 0.5], ["Si", "2c", 0.5, 0, 0.5]], "relaxed_in": "r²SCAN", "starting_structure": "a calculated one from the Alexandria database"}, "ground_state": {"method": "r²SCAN", "program": "our DFT code", "energy_above_hull_meV_per_atom": 30, "magnetic_order": "none"}, "run_times": {"this_property": ["Our DFT code, r²SCAN single point with Bader charges (12 atoms, 320 k-points): 15 s on 16 vCPUs (AMD EPYC)."]}}